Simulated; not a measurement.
{"formula": "Ca2Ge", "space_group": "Pnma", "property": "relaxed structure and ground state", "method": {"name": "r²SCAN", "program": "VASP 6.6.1", "in_general": "The crystal is relaxed with density functional theory in VASP, a plane-wave PAW code, using r²SCAN, a meta-GGA functional, with spin. DFT starts from a learned potential's guess (PET-MAD or PET-OMat) where that lies near the starting structure, and from the starting structure too where the guess goes far. A few collinear magnetic orders are tried wherever a moment survives, and the relaxation keeps the starting symmetry unless such an order lowers it. All this is at 0 K, for perfectly ordered crystals, without zero-point energy, spin–orbit coupling, a Hubbard U or long-range dispersion forces. VASP gives the energies, forces and stresses, and our own optimiser moves the atoms and the cell, with the stress corrected for the finite cutoff.", "caveats": ["This is the usual orthorhombic Ca₂Ge. A hexagonal structure has also been reported, whose bonds are implausible."]}, "structure": {"cell": {"a": 7.648, "b": 4.831, "c": 9.004}, "sites": [["Ca", "4c", 0.0188, 0.25, 0.1769], ["Ca", "4c", 0.1531, 0.25, 0.5756], ["Ge", "4c", 0.2537, 0.25, 0.8966]], "relaxed_in": "r²SCAN", "starting_structure": "a calculated one from the Materials Project", "before_relaxation": {"space_group": "Pnma", "cell": {"a": 7.649, "b": 4.851, "c": 9.014}, "sites": [["Ca", "4c", 0.0182, 0.25, 0.1783], ["Ca", "4c", 0.1544, 0.25, 0.5762], ["Ge", "4c", 0.2535, 0.25, 0.8978]]}}, "values": {"volume_Å3_per_atom": 27.72, "density_g_per_cm3": 3.05, "formation_energy_eV_per_atom": -0.729, "cohesive_energy_eV_per_atom": 3.41, "band_gap_eV": 0.61, "least_direct_gap_eV": 0.61, "magnetic_order": "none"}, "notes_on_the_results": {"notes": ["Relaxed Ca₂Ge: space group Pnma, 12 atoms in the primitive cell, 27.72 Å³ per atom, 3.05 g/cm³", "Neighbours: Ca1 has 5 Ge (1 at 3.10, 2 at 3.26 and 2 at 3.57 Å) and 6 Ca (2 at 3.54, 3 at 3.60 and 1 at 3.73 Å). Ca2 has 4 Ge (3 at 2.99 and 1 at 3.07 Å) and 8 Ca at 3.54 to 3.73 Å. Ge has 9 Ca at 2.99 to 3.57 Å.", "Formation energy: −0.729 eV per atom, from fcc Ca (space group Fm-3m) and Ge (space group Fd-3m).", "Magnetism: no moments survive from a start with parallel spins.", "Band gap (r²SCAN): 0.61 eV, direct, at Γ."]}, "run_times": {"this_calculation": ["VASP, r²SCAN single point, 2 runs (12 atoms): 5.6 min (16 k-points, spin-polarised, light settings) and 6.8 min (60 k-points) on 4 vCPUs (AMD EPYC).", "The learned potential PET-OMat, finite-difference Hessian to precondition DFT's relaxation (12 atoms): 8 s on 4 vCPUs (Intel Xeon).", "VASP, r²SCAN relaxation (12 atoms, 45 k-points, 4 steps): 3.1 min on 16 vCPUs (Intel Xeon).", "VASP, r²SCAN single point with band energies (12 atoms, 60 k-points, bands at 91 k-points): 9.9 min on 16 vCPUs (AMD EPYC).", "Together these used 4.3 vCPU-hours."]}}